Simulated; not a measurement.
{"formula": "CuCrV4O12", "space_group": "C2", "property": "electronic permittivity and Born charges", "method": {"name": "HSE06 perturbation theory, with the ions held, on the structure from r²SCAN+U (U = 1 eV on Cr and 1 eV on V), in its magnetic order", "program": "dft", "known_error": "In our tests of HSE06 on 15 magnetic insulators, beside four in which it gave no value or didn't finish, the electronic permittivity was typically 6% from the measured one, and no crystal's mean error was much over 10%, except in two compounds of Eu, whose values were 20 and 51% too high."}, "notes": ["The indices and the reflectance, at normal incidence, hold well below the gap and above the vibrations, and the polarisability is by Clausius and Mossotti's relation. A single permittivity is a mean over directions, and the single index and the reflectance follow from the mean electronic permittivity. The principal indices are listed lowest first, and the birefringence is their spread.", "Tensors have x along a and y in the plane of a and b, and a Born tensor is that of the atom at its site's listed position, with a row for each direction of the field. An element's sites are numbered in the structure's order.", "The structure's stability wasn't tested in HSE06.", "The remaining notes are on the crystal's structure and ground state.", "r²SCAN binds monovalent Cu in oxides too weakly against divalent Cu and the metal, by about 0.1 eV for each Cu atom in our test against measurement. So it makes Cu₂O unstable against CuO and Cu, though the real one is stable.", "In our tests on oxides, the gap in r²SCAN with a U missed measured ones by 0.5 eV on average, and was about as often too wide as too narrow.", "r²SCAN+U can choose the wrong magnetic order, or give one to a crystal that really has none."], "caution": "Some of these results are doubtful; see the notes after them.", "values": {"electronic_permittivity": 5.24, "refractive_index": 2.29, "principal_refractive_indices": [2.199, 2.314, 2.352], "birefringence": 0.153, "reflectance_below_the_gap": 0.154, "electronic_polarisability_Å3_per_formula_unit": 32.9, "electronic_permittivity_tensor": [[5.45, 0, 0.23], [0, 5.35, 0], [0.23, 0, 4.92]], "born_charges_e": [{"site": "Cu", "mean": 0.88, "tensor": [[0.87, 0, 0.17], [0, 0.69, 0], [-0.06, 0, 1.08]]}, {"site": "Cr", "mean": 4.36, "tensor": [[4.96, 0, 0.93], [0, 4.38, 0], [0.51, 0, 3.76]]}, {"site": "V1", "mean": 4.89, "tensor": [[4.32, 0.96, -0.65], [0.58, 4.62, -0.25], [-0.75, 0.32, 5.72]]}, {"site": "V2", "mean": 4.5, "tensor": [[3.87, -0.51, -0.2], [0.08, 3.92, -0.18], [-0.3, -0.42, 5.71]]}, {"site": "O1", "mean": -1.95, "tensor": [[-2.65, -0.04, -1.6], [-0.36, -0.86, 0.04], [-1.12, -0.07, -2.32]]}, {"site": "O2", "mean": -1.87, "tensor": [[-3.44, 0.81, -0.41], [1.06, -1.22, -0.12], [-0.36, 0, -0.95]]}, {"site": "O3", "mean": -2.44, "tensor": [[-1.31, -0.7, 0.99], [-0.68, -1.6, 1.77], [1.13, 2.25, -4.43]]}, {"site": "O4", "mean": -2.13, "tensor": [[-1.84, -2.14, 0.04], [-1.39, -3.71, 0.06], [-0.08, -0.41, -0.85]]}, {"site": "O5", "mean": -2.41, "tensor": [[-1.16, 0.78, 1.28], [0.47, -1.51, -1.51], [1.26, -2.26, -4.58]]}, {"site": "O6", "mean": -1.19, "tensor": [[-0.69, 0.7, -0.01], [0.1, -2.17, 0.03], [-0.01, 0.31, -0.72]]}]}, "structure": {"cell": {"a": 9.846, "b": 8.798, "c": 5.788, "beta": 110.06}, "sites": [["Cu", "2a", 0, 0.0016, 0], ["Cr", "2b", 0, 0.1724, 0.5], ["V", "4c", 0.1987, 0.5019, 0.4851], ["V", "4c", 0.208, 0.6852, 0.0015], ["O", "4c", 0.1083, 0.1688, 0.8624], ["O", "4c", 0.1198, 0.0089, 0.4262], ["O", "4c", 0.1302, 0.5874, 0.195], ["O", "4c", 0.1377, 0.323, 0.4676], ["O", "4c", 0.1474, 0.6077, 0.6985], ["O", "4c", 0.1561, 0.8627, 0.9869]], "relaxed_in": "r²SCAN+U (U = 1 eV on Cr and 1 eV on V)", "starting_structure": "a calculated one from the Alexandria database"}, "ground_state": {"method": "r²SCAN+U", "program": "dft", "energy_above_hull_meV_per_atom": 26, "magnetic_order": "ferromagnetic", "kind_of_order_is_decided_in_this_method": false}, "notes_on_the_results": {"notes": ["Where the gap without exact exchange is narrow or closed, as it is here, HSE06's electronic permittivity can be far off.", "The remaining notes are on the crystal's structure and ground state.", "The magnetic order is undecided, since the lowest states are too close to rank with confidence.", "The gap depends on the order: in r²SCAN+U and on the same k-points, another state, with opposed spins and no net moment, has a gap that is 0.11 eV wider."]}, "run_times": {"this_property": ["HSE06 single point (18 atoms, 36 k-points, spin-polarised): 76 s on 16 vCPUs (Intel Xeon).", "HSE06 DFPT permittivity and Born charges with their ground state (18 atoms, 36 k-points, further k-points of its own for the field's response, spin-polarised): 7.5 min on 32 vCPUs (Intel Xeon).", "Together these used 4.4 vCPU-hours."]}}